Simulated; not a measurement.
{"formula": "In8As7P", "space_group": "F-43m", "property": "piezoelectric response", "method": {"name": "r²SCAN+rVV10, from the Berry phases and stresses of strained cells, the Born charges and the vibrations at Γ, at 0 K, with the response to a field in r²SCAN", "program": "dft", "known_error": "In our tests of r²SCAN on three crystals like wurtzite, d₃₃ was 2 to 20% from the measured one, and a soft crystal's coefficients, or those whose electrons' and atoms' parts largely cancel, can be much further off."}, "notes": ["The coefficients are the independent ones of one domain, in Voigt's notation, with x along a and y in the plane of a and b. e is for a held strain, and d for a free crystal."], "caution": "Some of these results are doubtful; see the notes after them.", "structure": {"cell": {"a": 12.114}, "sites": [["In", "16e", 0.1251, 0.1251, 0.1251], ["In", "16e", 0.6228, 0.6228, 0.6228], ["As", "4a", 0, 0, 0], ["As", "24g", 0.5004, 0.25, 0.25], ["P", "4b", 0.5, 0.5, 0.5]], "relaxed_in": "r²SCAN+rVV10", "starting_structure": "an ordered model of a disordered alloy, made by putting other elements into a structure from the Materials Project or the Crystallography Open Database and relaxing it with the learned potential PET-OMat"}, "values": {"largest_longitudinal_e_C_per_m2": null, "largest_longitudinal_d_pC_per_N": null, "largest_shear_d_pC_per_N": null, "size_of_hydrostatic_d_pC_per_N": null, "largest_longitudinal_g_mV_m_per_N": null, "largest_thickness_coupling_k2_percent": null, "largest_shear_thickness_coupling_k2_percent": null, "largest_clamped_film_e31f_C_per_m2": null, "largest_harvesting_figure_GPa": null, "e_C_per_m2": null, "d_pC_per_N": null}, "ground_state": {"method": "r²SCAN+rVV10", "program": "dft", "energy_above_hull_meV_per_atom": 2, "magnetic_order": "none"}, "notes_on_the_results": {"notes": ["The numbers that follow are only as calculated, and are too unsure to count as results. In r²SCAN+rVV10 the least direct gap is only 0.23 eV, which is too small for us to rely on the response to a field.", "Piezoelectric stress coefficient: e₁₄ = 0.08 C/m². Strain coefficient, for a free crystal, as calculated but too unsure to count: d₁₄ = 2.0 pC/N.", "Elastic constants, with the atoms free and no field: C₁₁ = 86.5, C₁₂ = 49.1 and C₄₄ = 39.3 GPa.", "The longitudinal e is largest in size along [111], at +0.09 C/m². Of that, +0.97 comes from the electrons with the atoms held, and −0.88 from the atoms' shifts, to which the vibration at 216 cm⁻¹ (64% As and 36% In, by kinetic energy) gives −0.56.", "A plate's most nearly longitudinal thickness vibration has a coupling k² of up to 0.1%, with the plate's normal along [111]. Along it, the static permittivity with the cell held is 15.7, and the stiffness against stretching is 114 GPa. A shear thickness vibration's k² is up to 0.1%, with the normal along [110]. Its motion is along (x, y, z) = (0.00, 0.00, 1.00), with an e of 0.08 C/m² in size and a stiffness at zero field of 39.3 GPa. The static permittivity along that normal is 15.7.", "In a film that its substrate holds in the plane, the transverse coefficient e₃₁,f, which is the charge on its faces for a stretch in the plane, is up to 0.08 C/m² in size, with the film's normal along [001]. With that normal, e₃₁,f is −0.08 C/m² for a stretch along (x, y, z) = (0.71, −0.71, 0.00), against +0.08 for one across that. Of the −0.08, −0.84 comes from the electrons with the atoms held, and +0.76 from the atoms' shifts, to which the vibration at 216 cm⁻¹ (64% As and 36% In, by kinetic energy) gives +0.49. The harvesting figure e₃₁,f²/ε is under 0.1 GPa.", "In size, the largest longitudinal d is 1.2 pC/N, along [111]. The largest voltage coefficient g of a plate with electrodes on its faces, which is d over the free crystal's permittivity, both along its normal, is 8.3 mV m/N, along [111]. The largest shear coefficient of any cut is 2.0 pC/N in size, with the field along [001], and the shear in the plane normal to the field. The crystal isn't polar, so an equal pressure on all sides gives no polarisation.", "No total e here reaches 0.1 C/m², and two programs' values can differ by 0.02 C/m², so e and the figures that follow from it are rough.", "The remaining notes are on the crystal's structure and ground state.", "In r²SCAN+rVV10, a gap as narrow as this crystal's is often half the real one, or less."]}, "run_times": {"this_property": ["r²SCAN+rVV10 finite-difference Γ-point phonons with their ground state (16 atoms, 5×5×5 k-mesh): 2.5 min on 16 vCPUs (AMD EPYC).", "r²SCAN DFPT permittivity and Born charges with their ground state (16 atoms, 5×5×5 k-mesh, 5×5×5 k-mesh for the density and further k-points of its own for the field's response): 91 s on 16 vCPUs (AMD EPYC).", "r²SCAN+rVV10 single point with Berry-phase polarisation, 3 runs (16 atoms, 6×6×6 k-mesh): 76 s to 2.4 min each on 16 vCPUs (AMD EPYC), summing to 5.7 min.", "Together these used 2.6 vCPU-hours."]}}